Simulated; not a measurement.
{"formula": "Pd2Pt2Au3", "space_group": "C2/m", "property": "Bader charges", "method": {"name": "r²SCAN, with Bader's analysis of the density", "program": "our DFT code", "known_error": "In our tests on over 100 crystals, our DFT code's and VASP's mean charges of an element differed by 0.01 e in the median, and by about 0.3 e at most, in perchlorates, where our DFT code's match a calculation with all the electrons."}, "notes": ["A Bader charge is not an oxidation state: in a salt it's usually smaller, and in an alloy it also counts how the atoms share the space.", "Our own script averages the atoms' charges, and gives any maximum of the density on a bond between two like atoms of a non-metal or metalloid to those atoms.", "Electrons between the atoms, as in an electride, count as an atom's unless the density has a maximum there.", "The values leave out spin–orbit coupling."], "structure": {"cell": {"a": 12.452, "b": 2.819, "c": 6.928, "beta": 112.11}, "sites": [["Pd", "4i", 0.1426, 0, 0.4319], ["Pt", "4i", 0.4329, 0, 0.2922], ["Au", "2a", 0, 0, 0], ["Au", "4i", 0.2824, 0, 0.8499]], "relaxed_in": "r²SCAN", "starting_structure": "a calculated one from the Alexandria database"}, "values": {"mean_charges_e": {"Pd": 0.1, "Pt": -0.1, "Au": 0.0}, "mean_basin_volumes_Å3": {"Pd": 14.7, "Pt": 16.7, "Au": 16.6}}, "ground_state": {"method": "r²SCAN", "program": "our DFT code", "energy_above_hull_meV_per_atom": 69, "magnetic_order": "none"}, "run_times": {"this_property": ["Our DFT code, r²SCAN single point with Bader charges (7 atoms, 875 k-points): 13 s on 16 vCPUs (AMD EPYC)."]}}